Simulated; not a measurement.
{"formula": "TaRh2Zn", "space_group": "I4/mmm", "property": "electron–phonon coupling and superconductivity", "method": {"name": "Harmonic phonons and their coupling to the electrons by linear response in PBEsol, with spin–orbit coupling, and then the isotropic Eliashberg equations, with an assumed μ* of 0.13, the conventional value (arXiv:cond-mat/9604124), which we take at the phonons' root mean square energy", "program": "dft", "known_error": "In our tests on 11 heavy superconductors it gave 0.4 to 3.4 times the measured transition temperatures, and typically 0.8 times."}, "notes": ["The mesh of phonons stands for a supercell 12 Å wide. The electrons' smearing of 0.4 eV, with which the phonons were calculated, can hide a weak charge-density wave. For the sums over the Fermi surface, the phonons and their coupling were interpolated onto a much denser mesh.", "A transition temperature of zero means that none was found down to 0.1 K.", "It's in PBEsol since we don't run r²SCAN's linear response with spin–orbit coupling."], "caution": "Some of these results are doubtful; see the notes after them.", "values": {"electron_phonon_coupling_lambda": 0.23, "lambda_by_the_element_that_moves": {"Ta": 0.08, "Rh": 0.11, "Zn": 0.04}, "three_lowest_branches_share_of_lambda_percent": 50, "most_strongly_coupled_share_of_the_zone_that_gives_half_of_lambda_percent": 29, "superconducting_temperature_K": 0.0, "superconducting_temperature_at_other_mu_star_K": {"0.10": 0, "0.16": 0}, "superconducting_temperature_anisotropic_K": 0.0, "sommerfeld_coefficient_with_phonon_enhancement_mJ_per_K2_per_mol_of_formula_units": 3.6, "states_of_both_spins_at_fermi_level_per_eV_per_atom": 0.31, "plasma_energy_eV": 4.9, "root_mean_square_fermi_speed_1e6_m_per_s": 0.65, "coupling_weighted_logarithmic_mean_phonon_energy_meV": 14, "coupling_weighted_root_mean_square_phonon_energy_meV": 17, "lambda_times_mean_square_phonon_energy_meV2": 69, "phonon_energy_below_which_half_of_lambda_lies_meV": 16, "highest_phonon_energy_meV": 30}, "structure": {"cell": {"a": 4.097, "c": 6.914}, "sites": [["Ta", "2a", 0, 0, 0], ["Rh", "4d", 0, 0.5, 0.25], ["Zn", "2b", 0, 0, 0.5]], "relaxed_in": "r²SCAN", "starting_structure": "a calculated one from the Open Quantum Materials Database"}, "ground_state": {"method": "r²SCAN", "program": "dft", "energy_above_hull_meV_per_atom": 0, "magnetic_order": "none"}, "notes_on_the_results": {"notes": ["The values aren't for the structure given, but for the one to which it relaxes again in PBEsol without spin–orbit coupling, where its volume is 1.4% smaller.", "With an eighth of the points on the mesh for the Fermi surface, λ comes out within 1%. The full mesh's density of states is within 3% of the converged one. The phonons' own mesh wasn't refined. The phonons were calculated directly at none of the wavevectors that would double the primitive cell, so an instability there could be missed."]}, "run_times": {"this_property": ["PBEsol single point (4 atoms, 144 k-points): 4 s on 4 vCPUs (Intel Xeon).", "PBEsol relaxation, 2 runs (4 atoms): 9 s (9×9×9 k-mesh, 6 steps) and 20 s (3,888 k-points, 5 steps) on 4 vCPUs (Intel Xeon).", "PBEsol+SOC DFPT electron–phonon coupling with its ground state, Boltzmann resistivity and Eliashberg equations (4 atoms, 9×9×9 k-mesh, 3×3×3 q-mesh, 20×20×20 fine k- and q-mesh): 66 min on 60 vCPUs (Intel Xeon).", "Together these used 66 vCPU-hours."]}}